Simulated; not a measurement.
{"formula": "NH4In(HPO3)2", "space_group": "P6_3mc", "property": "surface energy and band edges", "of": {"face": "(1 0 -1 2)", "terminations": ["O, with half a plane of P at 1.46 Å, 2 O (out of NPO2) at 1.77 Å, 2 H (out of H5O) at 2.32 Å and H2O at 2.79 Å beneath it as cut", "O, with H at 0.13 Å, H3O (out of H5O) at 0.32 Å, NP (out of NPO2) at 0.94 Å, half a plane of P at 1.16 Å, H at 1.40 Å, 2 H at 1.52 Å, 2 O at 1.78 Å, InO2 at 1.89 Å, 2 O at 2.03 Å, P at 2.23 Å, H at 2.50 Å and In at 3.21 Å beneath it as cut"]}, "method": {"name": "r²SCAN+rVV10 on a slab", "program": "dft"}, "notes": ["The cut isn't flat, but goes round some atoms.", "The cut breaks 4.6 In–O (2.11 to 2.15 Å) bonds per nm², besides 10.3 H···O (2.20 to 2.31 Å) hydrogen bonds, for the two new faces together.", "The slab's two sides differ, so its energy and stress are their means, and any pair of numbers is in the order of the terminations.", "The slab is bare and stoichiometric. A learned potential (PET-OMat) chose its cut.", "The remaining notes are on the crystal's structure and ground state.", "The gap in r²SCAN+rVV10 is typically 20 to 30% too narrow, by our tests."], "caution": "Some of these results are doubtful; see the notes after them.", "values": {"mean_surface_energy_J_per_m2": null, "ionisation_energy_eV": null, "electron_affinity_eV": null}, "structure": {"cell": {"a": 5.456, "c": 13.004}, "sites": [["N", "2b", "1/3", "2/3", 0], ["H", "2a", 0, 0, 0.2439], ["H", "2b", "1/3", "2/3", 0.4384], ["H", "2b", "1/3", "2/3", 0.9214], ["H", "6c", 0.4354, 0.5646, 0.0266], ["In", "2b", "1/3", "2/3", 0.7013], ["P", "2a", 0, 0, 0.1364], ["P", "2b", "1/3", "2/3", 0.3307], ["O", "6c", 0.1542, 0.8458, 0.5996], ["O", "6c", 0.4886, 0.5114, 0.2998]], "relaxed_in": "r²SCAN+rVV10", "starting_structure": "a measured one from the Crystallography Open Database", "slab": {"atoms": 160, "thickness_A": 19.1, "surface_cell": {"a": 5.46, "b": 16.08, "gamma": 90.0}}}, "ground_state": {"method": "r²SCAN+rVV10", "program": "dft", "energy_above_hull_meV_per_atom": 12, "magnetic_order": "none"}, "notes_on_the_results": {"notes": ["As cut, the slab has an electric field inside, from a polar cut or from charge that passes between its sides, and it wasn't relaxed. Another termination of this face needn't have one. Such a field tilts a slab's levels, and makes its energy depend on its thickness. So its figures are unreliable, and none is given as a value."], "on_the_method": {"known_error": "None applies, since it gives no value."}}, "run_times": {"this_property": ["The learned potential PET-OMat, first guess at the structure, which DFT may not use (32 atoms): 9 s on 4 vCPUs (Intel Xeon).", "The learned potential PET-OMat, screening and relaxations of candidate slabs, 8 runs: from 5.1 min (at most 128 atoms, 1 face) to 28 min (at most 200 atoms, 5 faces) on 16 vCPUs (AMD EPYC), summing to 1.8 h.", "r²SCAN+rVV10 single point, 22 runs: from 14 s (96 atoms, 3 k-points, cell with vacuum) to 7.4 min (192 atoms, 30 k-points, cell with vacuum) on 16 vCPUs (AMD EPYC), summing to 47 min.", "r²SCAN+rVV10 single point, 6 runs (32 atoms): from 12 s (54 k-points) to 44 s (64 k-points) on 4 vCPUs, summing to 3.0 min.", "r²SCAN+rVV10 relaxation in a fixed cell, 6 runs (cell with vacuum): from 42 s (96 atoms, 6 k-points, 8 steps) to 2.4 min (192 atoms, 4 k-points, 11 steps) on 16 vCPUs (AMD EPYC), summing to 8.7 min.", "r²SCAN+rVV10 single point with band energies, 3 runs (cell with vacuum): from 2.1 min (160 atoms, 8 k-points, bands at 18 k-points) to 2.7 min (192 atoms, 6 k-points, bands at 12 k-points) on 16 vCPUs (AMD EPYC), summing to 7.2 min.", "r²SCAN+rVV10 single point with band energies (32 atoms, 32 k-points, bands at 1 k-point): 13 s on 4 vCPUs (AMD EPYC).", "HSE06 single point (32 atoms, 32 k-points): 26 s on 16 vCPUs (AMD EPYC).", "HSE06 single point, 2 runs (96 atoms, 3 k-points, cell with vacuum): 76 to 89 s each on 16 vCPUs (AMD EPYC).", "Together these used 47 vCPU-hours.", "These runs were for 8 cuts of its faces together."]}}